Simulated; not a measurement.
{"formula": "Cr3C", "space_group": "Pnma", "property": "dilute substitutional solute", "of": {"solute": "Y", "on_the_site_of": "Cr"}, "method": {"name": "r²SCAN supercell, relaxed in a fixed cell and corrected for its strain", "program": "dft", "known_error": "In pure non-magnetic metals, plain r²SCAN missed 22 measured heats of solution by 0.13 eV on average and up to 0.5, 32 changes of volume by 0.6 Å³ and up to 3.8, with transition metals' the worst, and 18 bindings with a vacancy by 0.07 eV and up to 0.2, and all three heats at saturation were 0.3 to 0.7 eV too high; no compound was checked; no magnet was checked in this functional."}, "notes": ["An element's sites are numbered in the order in which the structure lists them.", "The remaining notes are on the crystal's structure and ground state.", "r²SCAN puts the magnetic metals Cr, Fe and Co too low in energy beside many of their compounds, so one that has been made can seem unstable, most of all where that element is among its competing phases.", "r²SCAN can give a metal moments that are too large, or that the real one lacks, and can choose the wrong order."], "values": {"heat_of_solution_from_its_element_eV": null, "heat_of_solution_at_saturation_eV": null, "change_of_volume_Å3_per_solute_atom": null}, "structure": {"cell": {"a": 5.195, "b": 6.581, "c": 4.56}, "sites": [["Cr", "4c", 0.0272, 0.25, 0.1538], ["Cr", "8d", 0.1764, 0.0571, 0.6594], ["C", "4c", 0.3744, 0.25, 0.9326]], "relaxed_in": "r²SCAN", "starting_structure": "a calculated one from the Materials Project"}, "ground_state": {"method": "r²SCAN", "program": "dft", "energy_above_hull_meV_per_atom": 113, "magnetic_order": "ferrimagnetic"}, "notes_on_the_results": {"notes": ["One atom of Y took the place of one of Cr in a ferrimagnetic supercell of 96 atoms that repeats every 9.5 Å, and the atoms were relaxed in the fixed cell. Each of two unlike sites was calculated.", "With the Y on Cr1, a check fails. It changes the moments of atoms over 5.1 Å away by up to 0.3 μB, so the supercell has left the crystal's magnetic state. So the numbers below are only as calculated, and none counts as a value.", "Its heat of solution on Cr1 is 2.41 eV, counted from hcp Y (space group P6_3/mmc, ferromagnetic in r²SCAN, unlike the real metal; the moments lower that metal by about 40 meV per Y atom). By these energies the host lies above a mixture of other phases, and so can't grow in equilibrium. The conditions that those would set stand in for its growth, with a chemical potential, counted from the element at 0 K, of 0.00 eV for Cr. The heat would be 3.21 eV on Cr2. At saturation the heat on Cr1 is 3.98 eV, with chemical potentials, counted from the elements at 0 K, of −1.58 eV for Y and 0.00 eV for Cr, in equilibrium with elemental Cr, solid Cr₃C₂ from the Materials Project and solid YCr₄C₄ (structure by analogy). That heat depends on how stable solid YCr₄C₄ really is, for which only a predicted structure was used. The higher the heat at saturation, the less dissolves there. The other elements' sites weren't calculated, and may be cheaper. The host lies 113 meV per atom above its competing phases of other formulas, and is taken as level with them for the chemical potentials, which is a convention: setting them by the host and some of those phases could move a heat by many times that much.", "With the Y on Cr1, relaxing moves the nearest atoms: 2 C by 0.13 to 0.37 Å outwards; 2 Cr by 0.13 Å outwards. The Y ends 0.23 Å off the site, and as nearest neighbours has 3 C at 2.36 to 2.57 Å and 8 Cr at 2.63 to 2.72 Å. By the cell's stress and the host's bulk modulus, each atom of Y would swell the crystal by 13.5 Å³, or 139% of a mean atom's volume. For the fixed cell's strain, 0.08 eV has been taken off its energy there. For a large misfit, larger cells changed the heats by up to 0.2 eV in our three tests, and may change them by more. The Y itself has next to no moment. The cell has a net moment of 0.49 μB.", "On Cr2 the Y would change the volume by +18.3 Å³, and has 3 C at 2.30 to 2.44 Å and 8 Cr at 2.61 to 2.75 Å.", "No site between the atoms was calculated. Each cell was relaxed again after the Y had been pushed 0.3 Å off its place, so that no symmetry could hold it. That gained no more than 0.02 eV. A lower form may still have been missed. Zero-point motion and the entropy of vibrations are left out."]}, "run_times": {"this_property": ["Choice of a supercell: 2 s on 16 vCPUs (AMD EPYC).", "r²SCAN single point (16 atoms, 1,050 k-points, spin-polarised): 3.1 min on 16 vCPUs (AMD EPYC).", "r²SCAN single point, 3 runs (spin-polarised): from 2.5 min (16 atoms, 1,050 k-points) to 16 min (96 atoms, 175 k-points) on 16 vCPUs (AMD EPYC), summing to 21 min.", "r²SCAN single point (96 atoms, 175 k-points, spin-polarised): 23 min on 32 vCPUs (Intel Xeon).", "r²SCAN relaxation in a fixed cell, 6 runs (96 atoms, 18 k-points, spin-polarised): from 3.9 min (5 steps) to 13 min (11 steps) on 16 vCPUs (AMD EPYC), summing to 43 min.", "Together these used 30 vCPU-hours.", "Its runs, timed or not, include those on the perfect crystal, but not any shared ones behind its elements' energies and its competing phases."]}}